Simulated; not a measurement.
{"formula": "NaUO2(CO3)", "space_group": "Pmn2_1", "property": "refractive index and optical absorption", "method": {"name": "r²SCAN+U by independent particles, moved to HSE06's gap, without excitons, local fields, phonons or spin–orbit coupling", "program": "dft", "known_error": "We have no test on magnets, and in our tests on 54 other crystals with direct gaps over 1.2 eV, it missed the refractive index measured below the gap by 3% on average."}, "notes": ["Spin–orbit coupling, which is left out, splits a partly filled f shell, and may change the gap and this spectrum markedly.", "The onsets share the error of HSE06's gap. We have no test on such magnets, and in our tests on four magnetic dioxides of actinides HSE06 missed the measured gap by 0.3 eV on average.", "The remaining notes are on the crystal's structure and ground state.", "The ground state's moments on uranium are the spins alone, without the orbital moments that spin–orbit coupling brings. The real moments on uranium, and their order, may be quite different, or they may vanish.", "In our tests on UO₂, CeO₂ and CeF₃, the gap in r²SCAN+U was about 1 to 3 eV too narrow (against the measured gaps in Chen and Kaltsoyannis, J. Phys. Chem. C 126, 11426, 2022; Lukens et al., Chemical Science, 2023; and Itoh et al., Journal of Luminescence, 2009).", "With spin–orbit coupling a gap in r²SCAN+U is usually too narrow, so it needn't be nearer the real one than the gap without.", "r²SCAN+U can choose the wrong magnetic order, or give one to a crystal that really has none."], "caution": "Some of these results are doubtful; see the notes after them.", "structure": {"cell": {"a": 4.896, "b": 4.404, "c": 10.684}, "sites": [["Na", "2a", 0, 0.2284, 0], ["U", "2a", 0, 0.7377, 0.256], ["C", "2a", 0, 0.6478, 0.753], ["O", "2a", 0, 0.3568, 0.7746], ["O", "2a", 0, 0.7282, 0.0823], ["O", "2a", 0, 0.7493, 0.4282], ["O", "4b", 0.2319, 0.7755, 0.7427]], "relaxed_in": "r²SCAN+U (U = 1 eV on uranium)", "starting_structure": "a guess, made by putting other elements into another crystal's structure, and relaxing or resizing it with learned potentials"}, "values": {"refractive_index_at_long_wavelengths": 1.68, "electronic_permittivity": 2.82, "refractive_index_at_589_nm": 1.7, "refractive_index_at_589_nm_by_polarisation": {"along a": 1.68, "along b": 1.64, "along c": 1.77}, "birefringence_at_long_wavelengths": 0.131, "birefringence_at_589_nm": 0.134, "abbe_number": 54, "onset_of_direct_absorption_at_1_per_μm_eV": 4.99, "onset_above_band_gap_eV": 1.54, "onset_of_direct_absorption_at_10_per_μm_eV": 6.85, "direct_absorption_at_589_nm_per_μm": 0, "efficiency_of_an_ideal_solar_cell_0.5_μm_thick_by_direct_absorption_percent": 0.1}, "ground_state": {"method": "r²SCAN+U", "program": "dft", "energy_above_hull_meV_per_atom": 34, "magnetic_order": "antiferromagnetic", "kind_of_order_is_decided_in_this_method": false}, "notes_on_the_results": {"notes": ["Every transition is moved up by 1.55 eV, which makes the least direct gap 3.46 eV, as in HSE06. That is also its band gap, to within 0.02 eV.", "The transition across r²SCAN+U's least direct gap is forbidden or nearly so: its Kane energy 2|p|²/m is under 0.01 eV. No transition at that point up to 3.0 eV higher has a mean Kane energy of 1 eV.", "Direct absorption that is under 1 per μm, but can still matter in a thick piece, begins at the least direct gap of 3.46 eV.", "Some polarisation reaches 1 per μm at 3.78 eV, but from 4.40 to 4.97 eV none does, and only at 6.55 eV do they all. By axis, it is first reached at 3.78 eV along a, 4.98 eV along b and 6.55 eV along c. In between, the strongest absorption falls back to 0.00 per μm, at 4.57 eV.", "Up to 10 eV, the mean ε₂, smoothed by 0.1 eV, has peaks of 1.2 at 7.3 eV and 4.5 at 9.3 eV.", "In a magnet one shift for all transitions is crude, and those within an ion's own shell, which colour many such crystals, are missing. Local fields, which are strong in a molecule or a molecular ion, would lower the index most along its bonds, and can halve the birefringence, though they hardly changed a carbonate's. With uranium, spin–orbit coupling could lower the edge by anything from almost nothing to about 1.2 eV, and no value from this spectrum is corrected for that. If p, d or f levels of uranium form a band edge, spin–orbit coupling mixes them, which can brighten a weak or forbidden transition, though not one that parity forbids, and can shrink the spread between polarisations. r²SCAN+U misplaces the f levels of uranium, so the transitions from or to them are unreliable.", "A weaker band lies below the main absorption, and the onset at 1 per μm may be either's.", "The remaining notes are on the crystal's structure and ground state.", "The magnetic order is undecided, since the lowest states are too close to rank with confidence.", "The gap depends on the order: in r²SCAN+U and on the same k-points, another state, with a net moment of 1.0 μB per formula unit, has a gap that is 0.14 eV narrower."]}, "run_times": {"this_property": ["HSE06 single point with band energies, 2 runs (32 atoms, 16 k-points, bands at 4 k-points, spin-polarised): 6.0 to 8.2 min each on 16 vCPUs.", "PBEsol+U single point, 2 runs (32 atoms, 8 k-points, spin-polarised): 34 to 52 s each on 4 vCPUs (Intel Xeon).", "PBEsol+U search for the lowest filling of the orbitals (32 atoms, 8 k-points, spin-polarised, light settings): 11 min on 4 vCPUs (Intel Xeon).", "r²SCAN+U single point with independent-particle optics, 2 runs (32 atoms, 96 k-points, spin-polarised): 49 s (1 k-point for the optics, 94 empty bands) and 2.1 h (146 empty bands, k·p interpolation between the k-points) on 16 vCPUs.", "Together these used 38 vCPU-hours."]}}